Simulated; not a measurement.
{"material": "amorphous Hf₈₉La₁₁ oxynitride with 5% N", "nominal_atomic_percent": {"Hf": 30.72, "La": 3.8, "N": 3.27, "O": 62.21}, "how_its_cells_were_made": "The learned potential PET-MAD-S 1.6 cooled 6 melts of about 100 atoms (starting temperature 4400 to 4500 K) at 97 to 99 K/ps, with its pressure corrected to DFT's, to 45% of their starting temperature, and then to 300 K in a few ps. VASP, in r²SCAN+rVV10 without spin, then relaxed each glass's atoms and volume at 0 K. Springs kept the hot anions from pairing. So fast a quench leaves more disorder than a real glass has, and the composition may really crystallise or unmix.", "cell": "Number 2 of 6. One cell's values scatter about the glass's.", "atoms_in_the_cell": {"Hf": 31, "La": 4, "N": 4, "O": 62}, "structure": {"method": "A learned potential's quench, last relaxed in r²SCAN+rVV10 by our DFT code.", "cubic_cell_side_angstrom": 10.999, "positions_angstrom": {"Hf": [[5.02, 1.29, 9.1], [2.9, 4.42, 0.98], [9.81, 2.42, 6.28], [1.52, 3.97, 4.82], [3.0, 9.73, 8.28], [8.42, 7.56, 7.89], [6.77, 3.66, 0.29], [0.75, 9.53, 2.53], [8.97, 5.92, 10.7], [10.98, 1.73, 3.0], [5.58, 6.27, 2.04], [9.79, 1.96, 10.32], [4.71, 4.38, 5.03], [7.16, 3.93, 7.67], [10.42, 10.59, 7.71], [9.38, 9.7, 10.98], [10.48, 4.98, 8.01], [4.91, 6.05, 9.88], [4.54, 9.28, 0.6], [1.98, 0.1, 4.99], [2.98, 7.4, 3.51], [6.23, 9.29, 3.7], [2.68, 4.82, 8.21], [9.08, 10.68, 4.81], [1.75, 0.69, 0.53], [0.14, 5.96, 2.69], [4.93, 7.4, 6.53], [8.73, 7.7, 2.75], [1.89, 1.78, 8.41], [5.64, 0.77, 5.96], [6.88, 0.61, 0.89]], "La": [[7.94, 3.8, 3.66], [4.32, 1.69, 2.85], [0.57, 7.83, 6.1], [1.28, 7.32, 10.59]], "N": [[6.61, 2.34, 1.86], [1.63, 0.52, 2.84], [3.0, 5.44, 10.21], [0.28, 9.79, 0.55]], "O": [[6.97, 0.11, 4.62], [5.42, 9.03, 5.42], [0.64, 1.2, 9.86], [0.01, 2.02, 1.03], [2.37, 0.33, 7.02], [9.97, 7.01, 1.12], [10.11, 10.78, 3.06], [6.49, 7.68, 7.77], [3.19, 3.63, 3.64], [8.94, 7.97, 9.81], [5.88, 4.8, 3.42], [8.25, 3.69, 5.98], [3.56, 5.92, 2.23], [5.99, 5.05, 6.47], [3.99, 0.43, 4.85], [0.03, 4.09, 6.21], [9.33, 9.06, 6.97], [1.09, 3.64, 8.63], [9.26, 3.1, 8.31], [8.22, 8.98, 4.26], [5.63, 10.57, 2.15], [6.19, 2.11, 7.54], [4.2, 6.19, 8.02], [8.4, 5.57, 8.68], [3.03, 0.47, 9.65], [0.15, 1.44, 7.41], [7.38, 5.61, 1.03], [9.33, 1.83, 4.31], [10.59, 8.02, 3.54], [0.97, 9.32, 8.3], [2.97, 2.36, 0.87], [6.8, 7.34, 3.22], [8.83, 0.69, 0.6], [3.68, 2.8, 8.61], [3.01, 4.18, 6.24], [6.14, 4.51, 9.4], [8.88, 0.62, 6.61], [6.66, 1.92, 10.21], [5.5, 10.73, 10.56], [10.74, 5.68, 9.89], [4.59, 8.27, 2.58], [4.88, 10.85, 7.72], [9.36, 10.99, 9.36], [9.19, 5.76, 3.27], [3.21, 8.4, 6.86], [8.06, 9.22, 1.42], [1.44, 6.07, 4.33], [8.84, 3.75, 10.96], [0.14, 3.87, 3.28], [5.53, 2.53, 4.93], [1.1, 5.17, 1.15], [9.79, 6.5, 6.81], [1.26, 6.15, 7.76], [0.09, 10.31, 5.59], [1.59, 7.64, 2.01], [5.46, 7.42, 0.26], [4.19, 6.45, 4.88], [1.01, 1.97, 4.93], [2.1, 9.11, 4.25], [2.9, 10.12, 1.16], [5.02, 4.66, 0.68], [3.45, 8.58, 9.91]]}}, "density": {"method": "The volume that VASP's r²SCAN+rVV10 gave after the learned potential's quench.", "known_error": "It was 4% from the measured density (root mean square) in 45 oxide glasses and dense films.", "g_per_cm3": 8.91}, "thermal_conductivity": {"method": "Calculated by the harmonic theory of Allen and Feldman, in r²SCAN+rVV10 without spin, by our plane-wave PAW DFT code. That relaxed the cell's atoms again at its volume, to 0.003 eV/Å, and found its force constants by perturbation theory, at 500 eV and Γ. They were interpolated to 4×4×4 wavevectors, with the long-ranged forces of the Born charges. A mode's diffusivity sums its couplings to the others by the heat flux, and we gave that sum's delta function a Gaussian's standard deviation of 1.1 meV, which is four spacings of the lower half of the modes. The modes have Bose–Einstein statistics, and the structure is frozen at every temperature. Anharmonicity, the long free paths of sound waves, any electrons' heat and a film's interfaces are left out.", "known_error": "It usually reads low, and it failed its check on films. For about 55 bulk oxide glasses at room temperature, it gave a median 0.8 of the measured value, and 0.65 to 1.1 for eight in ten. About a quarter of those were measured as diffusivities, which we multiplied by our own heat capacities. For 19 oxide and nitride films the median was 0.8 too, but that range was 0.5 to 1.6, and it predicted the changes between one laboratory's films no better than assuming none. In–Zn and In–Ga–Zn oxides read 0.45 to 0.75, and no oxide of Hf or Zr could be checked. Other temperatures are nearly unchecked, and the cold values can be much lower still, as Si₃N₄'s was at 100 K.", "at_300_k_w_per_m_k": 0.792, "along_x_y_and_z_at_300_k_w_per_m_k": [0.78, 0.822, 0.772], "by_temperature_w_per_m_k": {"100 K": 0.41, "150 K": 0.551, "200 K": 0.659, "250 K": 0.736, "300 K": 0.792, "400 K": 0.861, "500 K": 0.899, "600 K": 0.922}}, "dielectric_response": {"method": "Perturbation theory in r²SCAN+rVV10 by our DFT code, on a shifted 2×2×2 mesh, with the ions' part from the harmonic modes at Γ. One soft mode can dominate that part in a cell.", "known_error": "These weren't themselves checked against measurements. In 356 oxide cells both constants were a median 2% above those of a method in VASP, whose static constant erred by about 25% against measured oxides. That one was 1.6 to 1.8 times too high for five of nine films with much La or Zr, and only 0.4 to 0.6 of the four highest measured constants, those of Nb₂O₅, SrTa₂O₆, LaLuO₃ and a bismuth borate.", "electronic_dielectric_constant": 4.42, "static_dielectric_constant": 21.7, "mean_born_charges_e": {"Hf": 4.89, "La": 4.23, "N": -2.93, "O": -2.53}}, "run_times": ["r²SCAN+rVV10 relaxation, perturbation theory with a field and Allen–Feldman sums in our DFT code (101 atoms): 1,075 s on 16 vCPUs (AMD EPYC)."]}